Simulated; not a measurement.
{"formula": "Mn2Au3", "space_group": "C2/m", "property": "magnetic ground state among collinear orders", "method": {"name": "r²SCAN", "program": "dft", "known_error": "On metals of V to Ni other than oxides and halides in our tests, it told rightly whether a magnet has a net moment or is an antiferromagnet in 82 of 96, made strong magnets' net moments 14% too large on average, and gave moments to 13 of 22 that have no magnetic order. Its competing phases and elements may have used any of our builds. Put on one zero, their energies agreed within 0.13 meV per atom in nine of ten, but about one magnetic run in fifty ended in another state."}, "notes": ["The moments are spins alone, and a site's is that within a sphere whose radius is about 0.4 of its atom's shortest bond.", "The values with spin–orbit coupling rest on a further run, with no atom moved and the spins started along c. All the others leave it out.", "Plain r²SCAN's moments in the antiferromagnetic metals that we tested were about right where the measured ones are large, but 1 to 2 μB too high where those are about 2 μB or less. Plain r²SCAN also gives moments, small or large, to many metals that have no magnetic order.", "r²SCAN's large moments on Mn made several metals' volumes over 5% too large in our tests."], "caution": "Some of these results are doubtful; see the notes after them.", "structure": {"cell": {"a": 9.04, "b": 3.937, "c": 6.364, "beta": 133.37}, "sites": [["Mn", "4i", 0.4061, 0, 0.2041], ["Au", "2a", 0, 0, 0], ["Au", "4i", 0.199, 0, 0.6126]], "relaxed_in": "r²SCAN", "starting_structure": "a calculated one from the Alexandria database"}, "values": {"magnetic_order": "antiferromagnetic", "kind_of_order_is_decided_in_this_method": true, "net_moment_μB_per_formula_unit": 0.0, "site_moments_μB": {"Mn": [4.19, -4.19]}, "with_spin_orbit": {"sizes_of_spin_moments_μB": {"Mn": 4.19}}, "without_it_on_the_same_k_points": {"sizes_of_spin_moments_μB": {"Mn": 4.19}}, "list_of_orders": [{"order": "the ground state's order (spins opposed in all of the Mn–Mn pairs at 2.90 Å, all at 3.04 Å and all at 3.78 Å)", "energy_meV_per_magnetic_atom": -132}, {"order": "spins opposed in all of the Mn–Mn pairs at 2.90 Å, half at 3.04 Å and none at 3.78 Å", "energy_meV_per_magnetic_atom": -93}, {"order": "spins opposed in none of the Mn–Mn pairs at 2.90 Å, all at 3.04 Å and all at 3.78 Å", "energy_meV_per_magnetic_atom": -84}, {"order": "spins opposed in none of the Mn–Mn pairs at 2.90 Å, half at 3.04 Å and none at 3.78 Å", "energy_meV_per_magnetic_atom": -38}, {"order": "parallel spins", "energy_meV_per_magnetic_atom": 0}]}, "ground_state": {"method": "r²SCAN", "program": "dft", "energy_above_hull_meV_per_atom": 11}, "notes_on_the_results": {"notes": ["By their coarse meshes of k-points, the list's energies can be several meV off.", "The crystal lies 11 meV per atom above another structure of this formula, one from Alexandria in space group I4/mmm.", "Spins are opposed in all of the Mn–Mn pairs at 2.88 Å and in all at 2.92 Å. The spins form alternating (001) layers, 1.9 to 2.7 Å apart.", "This is the lowest state found from 12 collinear starts. The list's distances and energies, per Mn, are from rougher runs with fewer k-points, on the structure relaxed from parallel spins. With the two compared states relaxed and with the full k-points, this state lies 158 meV per Mn below parallel spins. The list leaves out further states, from −34 up."]}}